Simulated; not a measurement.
{"formula": "CaMnF4", "space_group": "I4/mcm", "property": "quasiparticle band gap", "method": {"name": "G₀W₀ from r²SCAN, without phonons or spin–orbit coupling, but for the values that name the coupling", "program": "VASP 6.6.1", "known_error": "In our tests on 16 magnetic insulators of 3d metals, G₀W₀ from r²SCAN missed the measured gap, mostly an optical one, by 0.35 eV on average and by 1.1 at worst, and was usually too narrow."}, "notes": ["The d orbitals of Mn are filled as in the ground state, but neither r²SCAN nor G₀W₀ has a U.", "Excitations within a partly filled d shell can absorb light far below this gap.", "VASP gives the quasiparticle levels, in the ground state's magnetic order, and our own scripts extrapolate them in k-points and basis and interpolate them between k-points.", "Coordinates of k are in the reciprocal axes of the conventional cell.", "The remaining notes are on the crystal's structure and ground state.", "r²SCAN+U can choose the wrong magnetic order, or give one to a crystal that really has none."], "caution": "The crystal's structure or ground state is in some doubt; see the notes after the results.", "values": {"band_gap_eV": 7.28, "gap_type": "indirect, but nearly direct", "valence_top_at": "zone-boundary point k = (0.5, 0.5, 0)", "conduction_bottom_at": "Γ", "least_direct_gap_eV": 7.38, "least_direct_gap_at": "Γ", "numerical_error_eV": 0.13, "band_gap_with_spin_orbit_eV": 7.28, "band_gap_in_r²SCAN_eV": 3.77, "quasiparticle_weight_at_valence_top": 0.79, "quasiparticle_weight_at_conduction_bottom": 0.87}, "structure": {"cell": {"a": 5.343, "c": 10.664}, "sites": [["Ca", "4a", 0, 0, 0.25], ["Mn", "4d", 0, 0.5, 0], ["F", "16l", 0.2206, 0.7206, 0.1231]], "relaxed_in": "r²SCAN+U (U = 1.7 eV on Mn)", "starting_structure": "a calculated one from the Materials Project"}, "ground_state": {"method": "r²SCAN+U", "program": "our DFT code", "energy_above_hull_meV_per_atom": 24, "band_gap_eV": 4.5, "magnetic_order": "antiferromagnetic"}, "notes_on_the_results": {"notes": ["By their charge within the atoms' spheres, the states at the top are 74% Mn d and 21% F p, and those at the bottom 10% Mn d and 10% F s. At the bottom, most of the charge lies between the spheres. At the k-points that were calculated, the lowest empty level with 35% or more of its charge in d orbitals lies 1.71 eV above the bottom. It has 62% in them, with most on Mn. In r²SCAN that margin is 0.46 eV. In these runs r²SCAN's own gap is 3.77 eV. The electrons' permittivity ε∞, in the RPA on r²SCAN's orbitals, is 2.3 on the finest mesh. The quasiparticles' weights Z are 0.79 at the top and 0.87 at the bottom.", "Convergence: meshes of 8 and 16 k-points, with the screening and the empty bands cut off at 100 eV, put the two edge states 7.04 eV apart. Extrapolating the mesh changes that by 0.00 eV, and extrapolating the basis by +0.24 eV. These steps are numerical, and only their sum is G₀W₀'s gap. The basis's effect was found on a coarse mesh, with cutoffs of up to 360 eV, and carried to these states by a fit on their orbitals. The gap's numerical error is about ±0.13 eV, mostly from the basis.", "With spin–orbit coupling and the spins along c, the gap is 7.28 eV and the lowest empty d level lies 1.70 eV above the bottom. The shifts are those of like states in self-consistent r²SCAN+U, at the edges' k-points and others near them in energy. That run has a U of 4 eV, starts from the collinear filling of the d orbitals, and tries no other.", "The remaining notes are on the crystal's structure and ground state.", "Another structure of this formula, one from Alexandria in space group C2/c, lies 12 meV per atom below the crystal."]}, "run_times": {"this_property": ["Our DFT code, r²SCAN+U single point with band energies (12 atoms, 245 k-points, bands at 3 k-points, spin-polarised): 28 s on 4 vCPUs (Intel Xeon)."]}}